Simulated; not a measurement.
{"formula": "MnP2O6", "space_group": "C2/c", "property": "magnetic ordering temperature, exchange couplings and magnons", "method": {"name": "r²SCAN+U (U = 1.7 eV on Mn) fit to collinear orders' energies, with a classical Monte Carlo", "program": "The DFT code and UppASD 6.0.2", "known_error": "On oxides and fluorides with a U it was mostly too low, and came within a quarter of the measured ordering temperature for 7 of 9 in our first test but only 1 of 11 in a second, where it gave 0.1 to 2 times the measured one, and it was far too high for a ferromagnetic iodide."}, "notes": ["These values belong to the calculated collinear order, which may well not be the real one, and another order would have others.", "The couplings are from the energies of collinear orders, with the relaxed crystal held. 13 runs were made, in cells of up to 72 atoms. The k-meshes have 12 to 18 points.", "The model leaves out anisotropy, which can hold a collinear order against a small gain.", "The Curie–Weiss temperature is much rougher than an ordering temperature, and can have the wrong sign where couplings compete.", "A coupling's neighbours are the number of such pairs that an atom of its first site has, on average.", "With the same couplings, quantum spins S would have mean-field and Curie–Weiss temperatures (S + 1)/S times as large as these classical ones.", "With a U the couplings and magnons may still be too strong. Classical spins order too low, which can hide that in the temperature.", "An element's sites are numbered as they come in the structure.", "The remaining notes are on the crystal's structure and ground state.", "In our tests on oxides of divalent Mn or Ni, the gap in r²SCAN with a U was mostly too narrow, by up to 1.8 eV.", "r²SCAN+U can choose the wrong magnetic order, or give one to a crystal that really has none."], "caution": "Some of these results are doubtful; see the notes after them.", "values": {"curie_temperature_K": null, "mean_field_temperature_K": null, "curie_weiss_temperature_K": -8.5, "model_keeps_the_order": false, "magnon_bandwidth_meV": null, "mean_spins_with_what_they_induce_μB": {"Mn1": 5.0, "Mn2": 5.0}, "chief_couplings": [{"pair": "Mn1–Mn2", "distance_Å": 3.34, "neighbours": 2, "spins": "half opposed", "J_meV": -0.3}, {"pair": "Mn1–Mn2", "distance_Å": 5.44, "neighbours": 2, "spins": "half opposed", "J_meV": -0.38}, {"pair": "Mn1–Mn2", "distance_Å": 7.18, "neighbours": 2, "spins": "half opposed", "J_meV": -0.01}, {"pair": "Mn2–Mn2", "distance_Å": 5.18, "neighbours": 2, "spins": "parallel", "J_meV": 0.03}, {"pair": "Mn2–Mn2", "distance_Å": 6.68, "neighbours": 2, "spins": "parallel", "J_meV": -0.02}, {"pair": "Mn1–Mn1", "distance_Å": 6.65, "neighbours": 4, "spins": "opposed", "J_meV": -0.42}]}, "structure": {"cell": {"a": 12.113, "b": 8.47, "c": 10.245, "beta": 119.44}, "sites": [["Mn", "4c", 0.25, 0.25, 0], ["Mn", "4e", 0, 0.5442, 0.25], ["P", "8f", 0.0091, 0.2335, 0.4782], ["P", "8f", 0.1938, 0.0069, 0.6943], ["O", "8f", 0.0343, 0.372, 0.4104], ["O", "8f", 0.0455, 0.257, 0.9189], ["O", "8f", 0.0792, 0.1128, 0.1525], ["O", "8f", 0.1378, 0.1354, 0.563], ["O", "8f", 0.2045, 0.423, 0.8229], ["O", "8f", 0.2282, 0.0775, 0.8406]], "relaxed_in": "r²SCAN+U (U = 1.7 eV on Mn)", "starting_structure": "a measured one from the Crystallography Open Database"}, "ground_state": {"method": "r²SCAN+U", "program": "dft", "energy_above_hull_meV_per_atom": 0, "magnetic_order": "ferrimagnetic", "kind_of_order_is_decided_in_this_method": false}, "notes_on_the_results": {"notes": ["They are fitted to E = −Σ J e·e over pairs of unit vectors, so a positive J favours parallel spins. There are 7 couplings, out to 7.2 Å, which take in those of longer bonds. Of the couplings, 1 is too small to tell from none, and taken as none. The fit misses the energies by 0.01 meV per spin, where those energies span 1.6 meV per spin. One of the orders lies 0.07 meV per spin below the calculated order.", "All of one atom's couplings add up to: Mn1 +1.68, Mn2 +0.02 meV. In such a sum each counts as positive where it favours this order. In the model, parallel spins lie 1.5 meV per spin above this order, with the structure held.", "Cooled in UppASD, the model ends in a spiral or canted state, 0.17 meV per spin below this order. That gain is 28.5% of the cooled state's energy. In that state the Mn1–Mn2 pairs at 3.34 Å that are parallel in this order have a mean cosine of −0.06, and the Mn1–Mn2 pairs at 5.44 Å that are parallel in this order have a mean cosine of −0.66.", "In a classical Monte Carlo (UppASD) the cooled state orders at 2.2 K, against 6.6 K in mean field. Since that state isn't the collinear order that was calculated, neither of its temperatures is given as a value. In a ferrimagnet the Curie–Weiss temperature describes only the susceptibility far above the transition, and says little about the transition itself.", "The remaining notes are on the crystal's structure and ground state.", "The magnetic order is undecided, since the lowest states are too close to rank with confidence.", "The gap depends on the order: in r²SCAN+U and on the same k-points, another state, with opposed spins and no net moment, has a gap that is 0.14 eV wider."]}, "run_times": {"this_property": ["r²SCAN+U single point, 13 runs (spin-polarised): from 9 s (36 atoms, 18 k-points) to 37 s (72 atoms, 18 k-points) on 16 vCPUs (AMD EPYC), summing to 4.5 min.", "UppASD, classical Heisenberg Monte Carlo temperature scan with the model's ground state (4 spins and 20 couplings per cell, supercells of some thousands of spins): 61 s on 16 vCPUs (AMD EPYC).", "Together these used 88 vCPU-minutes."]}}